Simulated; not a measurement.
{"formula": "MgRhPt2", "space_group": "Cmmm", "property": "orbital make-up of the electronic states", "method": {"name": "r²SCAN, with Löwdin's projections of the states", "program": "our DFT code", "known_error": "In our tests on 61 crystals, our DFT code and VASP agreed within 0.05 eV on a centre and 1 point on a share nine times in ten, but another choice of orbitals often changes a share by 10 to 60% of itself, and typically moves a centre by 0.1 eV, or by 0.3 for an early metal's d and 0.7 for a metal's p."}, "notes": ["Our DFT code projects the states on free atoms' orbitals, made orthogonal by Löwdin's method, and our own script averages over energy, so counts and shares are approximate.", "A shell's centre is the mean energy of the middle 80% of its filled states, over all its element's atoms, and its marks are the means around their 10% and 90% points. Its count includes its share of the bonds, so a formally empty shell has one too.", "Energies are from the Fermi level, and states are counted down to −12 eV. A shell may have gaps between its marks, so its centre is a mean and needn't be a level. Weight in a distant band can pull a mark far out, and the centre too.", "Densities of states are of both spins, and are converged to about 5%, except beside narrow peaks and in dips. Those at the Fermi level are averaged over about 0.1 eV, so beside a steep edge they take in its tail.", "The rest of the states lies in shells that aren't named, such as most elements' outer s, or in no orbital, as between the atoms. Most metals' empty p shells aren't projected on, so their neighbours' counts and shares take in part of that weight.", "These states are calculated without spin–orbit coupling, which would split Pt 5d."], "values": {"filled_shells": {"Rh 4d": {"electrons_per_atom": 8.3, "centre_eV": -2.59, "lower_mark_eV": -5.4, "upper_mark_eV": -0.6}, "Pt 5d": {"electrons_per_atom": 9.1, "centre_eV": -3.55, "lower_mark_eV": -5.6, "upper_mark_eV": -1.3}}, "states_at_the_fermi_level_per_eV_per_atom": 0.74, "mean_states_per_eV_per_atom_in_ranges_from_the_fermi_level": {"−1.5 to 0 eV": 0.91, "−0.3 to 0 eV": 0.76, "0 to 0.3 eV": 0.75, "0 to 1.5 eV": 0.49}, "shares_at_the_fermi_level_percent": {"Rh 4d": 43, "Pt 5d": 42, "the rest": 15}, "states_at_the_fermi_level_per_eV_per_atom_of_its_element": {"Rh 4d": 1.28, "Pt 5d": 0.62}}, "structure": {"cell": {"a": 5.553, "b": 7.656, "c": 2.787}, "sites": [["Mg", "2a", 0, 0, 0], ["Rh", "2b", 0.5, 0, 0], ["Pt", "4f", 0.25, 0.25, 0.5]], "relaxed_in": "r²SCAN", "starting_structure": "a calculated one from the Alexandria database"}, "ground_state": {"method": "r²SCAN", "program": "our DFT code", "energy_above_hull_meV_per_atom": 19, "magnetic_order": "none"}, "notes_on_the_results": {"notes": ["Within 1.5 eV of the Fermi level the density of states, per eV and atom and averaged over about 0.1 eV, is highest (1.35) at −1.45 eV. Within 1.5 eV of the Fermi level it is lowest (0.32) at the upper end of that range."]}, "run_times": {"this_property": ["Our DFT code, r²SCAN single point with density of states (4 atoms, 832 k-points, 5,175-point k-mesh for the density of states): 30 s on 4 vCPUs (AMD EPYC)."]}}